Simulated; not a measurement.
{"material": "amorphous Hf₃₈Al₃₆Zr₂₆ oxide", "family": "amorphous high-κ oxides", "design": {"base": "Zr", "second": "Hf", "second_percent": 38, "third": "Al", "third_percent": 36, "fourth": null, "fourth_percent": 0, "nitrogen": 0}, "nominal_atomic_percent": {"Al": 12.77, "Hf": 13.48, "O": 64.54, "Zr": 9.22}, "method": "One cell of this glass, which learned potentials quenched from the melt and DFT then relaxed. One cell's values scatter about the glass's. Springs kept the hot anions from pairing. So fast a quench leaves more disorder than a real glass has, and the composition may really crystallise or unmix. VASP then calculated the cells in r²SCAN+rVV10 at one k-point, without spin. A cell counts as relaxed if no force is over 0.15 eV/Å. A learned potential proposes how the ions follow a strain or a field, and directions in which it slides are pinned. That can leave one cell's modulus a fifth too high. The moduli are Voigt's averages, an upper bound. Neighbours are counted within 1.32 times the cation's usual distance to its three nearest anions, and their means are over the cations. The mean bond length averages each kind of bond's median. The formation energy is from the elements' crystals and molecules, whose runs had their own cutoff and k-meshes, with no correction. The electrons' responses are plain r²SCAN's. The spectrum is of independent electrons on a finer mesh, with the empty bands raised by HSE06's shift. Tauc's line is fitted where α is 30,000 to 200,000 per cm, and no gap is given where it ends well below the cells' lowest transitions. The index is at 633 nm, from ε∞ in a finite field, with that spectrum's dispersion.", "check_against_measurements": {"summary": "Against measurements on dense films and bulk glasses of oxides and oxynitrides, this method's mean error, and its root-mean-square error in a change, were: density 1% low and 5% (45 cases); Young's modulus 18% low and 21% (29 cases); index 1% high and 3% (34 cases); dielectric constant κ 3% low and 37% (76 cases); Tauc gap 13% low and 23% (31 cases, and 1 with no value). Over amorphous materials of all sorts, they were 1% high and 2% for 50 bond lengths, and 1% high and 13% for 53 coordination numbers. No formation energy or thermal conductivity was compared.", "properties": {"density": {"bar": "met", "least_change_taken_as_resolved": "12%"}, "Young's modulus": {"bar": "missed, with an error in a change of 21% (23% among films), against a bar of 11% and 64% for predicting no change", "least_change_taken_as_resolved": "26%"}, "refractive index": {"bar": "missed, with an error in a change of 4.1% among films, against a bar of 3.5% and 19% for predicting no change", "least_change_taken_as_resolved": "7%"}, "dielectric constant κ": {"bar": "missed, with an error in a change of 37% (45% among films), against a bar of 15% and 90% for predicting no change", "least_change_taken_as_resolved": "57%"}, "Tauc gap": {"bar": "missed, with an error in a change of 23%, against a bar of 9% and 39% for predicting no change", "least_change_taken_as_resolved": "26%"}, "mean bond length": {"bar": "missed, with an error in a change of 2.7% among films, against a bar of 2% and 22% for predicting no change", "least_change_taken_as_resolved": "4%"}, "mean coordination number": {"bar": "missed, with an error in a change of 13% (15% among films), against a bar of 10% and 69% for predicting no change", "least_change_taken_as_resolved": "17%"}}}, "atoms_in_the_cell": {"Al": 12, "Hf": 13, "O": 62, "Zr": 9}, "density_g_per_cm3": 6.578, "youngs_modulus_gpa": 146.049, "mean_coordination": 5.853, "mean_bond_length_angstrom": 2.038, "formation_energy_ev_per_atom": -3.536, "static_dielectric_constant": 18.449, "refractive_index": 2.014, "tauc_gap_ev": 5.213, "bulk_modulus_gpa": 132.624, "shear_modulus_gpa": 55.47, "electronic_dielectric_constant": 3.944, "hse06_gap_between_levels_at_gamma_ev": 4.894, "failures": [], "structure_from_the_learned_potential": {"cubic_cell_side_angstrom": 10.429, "positions_angstrom": {"Al": [[7.681, 3.316, 2.626], [0.23, 10.028, 1.273], [1.779, 8.346, 7.339], [10.31, 6.863, 9.078], [3.039, 3.59, 0.626], [5.862, 5.035, 1.031], [8.572, 9.601, 9.667], [10.386, 9.979, 6.103], [1.449, 4.181, 8.793], [9.429, 0.891, 3.518], [7.134, 5.934, 4.169], [1.667, 5.419, 4.654]], "Hf": [[7.005, 9.851, 6.692], [3.415, 0.927, 6.618], [6.726, 6.347, 8.077], [5.14, 7.603, 2.411], [8.566, 1.861, 8.09], [4.442, 7.936, 5.538], [0.811, 6.362, 1.459], [1.613, 8.693, 3.922], [5.523, 2.635, 9.008], [1.585, 1.759, 3.54], [6.641, 0.142, 3.408], [8.716, 4.611, 10.129], [3.486, 0.344, 1.196]], "O": [[4.124, 2.596, 7.457], [0.284, 5.181, 9.766], [0.127, 1.107, 2.174], [4.542, 6.232, 1.12], [9.197, 8.145, 9.142], [2.955, 6.223, 5.565], [9.581, 0.616, 9.309], [1.408, 7.411, 10.311], [7.593, 2.933, 9.481], [4.05, 8.902, 0.674], [3.176, 8.179, 8.419], [6.601, 8.927, 2.12], [6.914, 5.454, 10.07], [4.85, 4.055, 5.149], [1.91, 3.701, 4.294], [5.536, 7.589, 9.279], [6.003, 9.39, 4.923], [5.946, 3.659, 2.218], [1.857, 4.19, 7.049], [8.844, 0.317, 6.532], [4.98, 6.61, 6.95], [2.644, 9.02, 5.86], [1.468, 1.531, 6.677], [1.371, 6.598, 3.401], [8.552, 9.774, 3.693], [4.72, 3.809, 0.026], [3.605, 8.188, 3.597], [10.406, 2.902, 8.336], [10.16, 2.306, 4.38], [8.939, 9.59, 0.951], [3.008, 2.407, 1.989], [8.71, 3.146, 6.515], [7.581, 8.001, 6.914], [9.295, 6.49, 1.064], [3.043, 5.261, 8.855], [6.653, 1.736, 7.326], [5.878, 4.386, 7.756], [0.737, 9.726, 7.662], [2.112, 2.818, 9.762], [3.054, 0.3, 8.492], [6.838, 6.263, 2.263], [7.026, 9.991, 8.82], [8.802, 3.856, 1.449], [8.564, 7.003, 4.139], [2.251, 5.042, 1.148], [0.042, 5.238, 5.431], [0.607, 0.077, 4.526], [0.708, 6.954, 7.541], [2.336, 10.277, 2.751], [7.94, 1.618, 2.852], [5.011, 0.832, 2.472], [4.909, 0.972, 10.073], [1.576, 0.064, 0.215], [0.333, 8.496, 2.252], [0.064, 8.3, 5.466], [4.942, 9.787, 7.041], [6.129, 1.833, 4.675], [8.798, 5.82, 8.207], [3.331, 1.455, 4.643], [7.586, 4.194, 4.12], [7.377, 5.625, 6.041], [5.566, 6.808, 4.262]], "Zr": [[0.29, 3.269, 6.082], [9.317, 6.733, 6.19], [1.185, 1.03, 8.864], [8.482, 7.984, 2.332], [3.852, 4.83, 6.845], [6.779, 3.519, 5.935], [3.372, 6.872, 9.932], [4.643, 2.691, 3.607], [4.837, 9.494, 9.087]]}}, "structure_relaxed_by_dft": {"cubic_cell_side_angstrom": 10.401, "positions_angstrom": {"Al": [[7.692, 3.327, 2.621], [0.209, 9.982, 1.253], [1.729, 8.261, 7.243], [10.29, 6.85, 9.132], [3.036, 3.596, 0.61], [5.842, 5.007, 1.006], [8.54, 9.556, 9.619], [0.146, 10.142, 6.163], [1.438, 4.151, 8.753], [9.405, 0.866, 3.511], [7.153, 5.948, 4.197], [1.628, 5.432, 4.677]], "Hf": [[7.031, 9.853, 6.636], [3.388, 0.831, 6.558], [6.699, 6.32, 8.058], [5.119, 7.574, 2.403], [8.543, 1.842, 8.09], [4.452, 7.93, 5.54], [0.788, 6.324, 1.473], [1.607, 8.68, 3.91], [5.485, 2.597, 8.954], [1.56, 1.783, 3.49], [6.613, 0.156, 3.367], [8.698, 4.577, 10.082], [3.475, 0.341, 1.187]], "O": [[4.099, 2.543, 7.394], [0.296, 5.137, 9.756], [0.11, 1.092, 2.139], [4.543, 6.211, 1.1], [9.147, 8.111, 9.032], [2.887, 6.261, 5.618], [9.556, 0.606, 9.324], [1.381, 7.399, 10.298], [7.544, 2.905, 9.47], [4.023, 8.862, 0.667], [3.16, 8.128, 8.333], [6.555, 8.915, 2.098], [6.897, 5.43, 10.041], [4.828, 4.073, 5.112], [1.877, 3.727, 4.272], [5.507, 7.558, 9.254], [5.99, 9.391, 4.896], [5.952, 3.664, 2.208], [1.858, 4.092, 7.01], [8.883, 0.329, 6.538], [4.972, 6.575, 6.922], [2.677, 9.118, 5.848], [1.322, 1.353, 6.589], [1.343, 6.587, 3.411], [8.504, 9.738, 3.672], [4.715, 3.787, 0.013], [3.594, 8.153, 3.605], [10.377, 2.881, 8.324], [10.104, 2.317, 4.343], [8.902, 9.518, 0.928], [2.991, 2.42, 1.975], [8.669, 3.158, 6.532], [7.527, 7.982, 6.883], [9.266, 6.507, 0.973], [3.026, 5.225, 8.818], [6.64, 1.715, 7.29], [5.846, 4.352, 7.729], [0.766, 9.643, 7.759], [2.116, 2.801, 9.737], [3.068, 0.315, 8.475], [6.85, 6.282, 2.274], [7.019, 9.978, 8.768], [8.833, 3.887, 1.469], [8.588, 7.025, 4.163], [2.267, 5.054, 1.144], [0.008, 5.242, 5.45], [0.563, 0.077, 4.445], [0.704, 6.854, 7.578], [2.353, 10.266, 2.762], [7.924, 1.621, 2.827], [4.979, 0.854, 2.458], [4.911, 0.945, 10.047], [1.578, 0.039, 0.231], [0.342, 8.47, 2.243], [0.234, 8.334, 5.595], [4.949, 9.777, 7.004], [6.114, 1.835, 4.655], [8.76, 5.779, 8.204], [3.286, 1.501, 4.637], [7.577, 4.203, 4.115], [7.372, 5.612, 6.046], [5.577, 6.812, 4.272]], "Zr": [[0.243, 3.267, 6.045], [9.313, 6.776, 6.257], [1.185, 0.995, 8.877], [8.431, 7.948, 2.324], [3.838, 4.797, 6.821], [6.759, 3.51, 5.915], [3.345, 6.858, 9.889], [4.621, 2.695, 3.588], [4.825, 9.462, 9.044]]}}, "run_times": ["melt and quench on the learned potential PET-MAD-S 1.6 (with VASP's single points, to correct its pressure), 6 runs (96 to 104 atoms): 3,012 to 6,891 s each on 4 vCPUs (AMD EPYC, Intel Xeon).", "r²SCAN+rVV10 relaxation in VASP, 6 runs (96 to 104 atoms): 223 to 535 s each on 16 vCPUs (AMD EPYC, Intel Xeon).", "r²SCAN response to a field in VASP, 4 runs (96 to 104 atoms): 788 to 1,906 s each on 16 vCPUs (AMD EPYC).", "r²SCAN+rVV10 force constants in VASP, 4 runs (96 to 104 atoms): 300 to 639 s each on 16 vCPUs (AMD EPYC).", "r²SCAN+rVV10 elastic constants in VASP, 6 runs (96 to 104 atoms): 553 to 1,159 s each on 16 vCPUs (AMD EPYC, Intel Xeon).", "HSE06 levels in VASP, 4 runs (96 to 104 atoms): 114 to 300 s each on 16 vCPUs (AMD EPYC, Intel Xeon).", "r²SCAN optical spectrum in VASP, 4 runs (96 to 104 atoms): 353 to 819 s each on 16 vCPUs (AMD EPYC)."]}